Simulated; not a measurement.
{"formula": "CaCu2Si2", "space_group": "P4/nmm", "property": "Bader charges", "method": {"name": "r²SCAN, with Bader's analysis of the density", "program": "our DFT code", "known_error": "In our tests on over 100 crystals, our DFT code's and VASP's mean charges of an element differed by 0.01 e in the median, and by about 0.3 e at most, in perchlorates, where our DFT code's match a calculation with all the electrons."}, "notes": ["Sites are numbered by element in the order of the structure's list, and are given only where an element's atoms differ by 0.05 e or more.", "A Bader charge is not an oxidation state: in a salt it's usually smaller, and in an alloy it also counts how the atoms share the space.", "Our own script averages the atoms' charges, and gives any maximum of the density on a bond between two like atoms of a non-metal or metalloid to those atoms.", "Electrons between the atoms, as in an electride, count as an atom's unless the density has a maximum there."], "structure": {"origin_choice": 2, "cell": {"a": 3.99, "c": 10.027}, "sites": [["Ca", "2c", 0.25, 0.25, 0.2467], ["Cu", "2a", 0.75, 0.25, 0], ["Cu", "2c", 0.25, 0.25, 0.633], ["Si", "2b", 0.75, 0.25, 0.5], ["Si", "2c", 0.25, 0.25, 0.8702]], "relaxed_in": "r²SCAN", "starting_structure": "a calculated one from the Alexandria database"}, "values": {"mean_charges_e": {"Ca": 1.38, "Cu": -0.45, "Si": -0.24}, "charges_of_unlike_sites_e": {"Cu1": -0.32, "Cu2": -0.58, "Si1": -0.1, "Si2": -0.39}, "mean_basin_volumes_Å3": {"Ca": 12.8, "Cu": 15.4, "Si": 18.1}}, "ground_state": {"method": "r²SCAN", "program": "our DFT code", "energy_above_hull_meV_per_atom": 61, "magnetic_order": "none"}, "notes_on_the_results": {"notes": ["The remaining notes are on the crystal's structure and ground state.", "The crystal lies 61 meV per atom above another structure of this formula, a measured one (COD 7222657) in space group I4/mmm."]}, "run_times": {"this_property": ["Our DFT code, r²SCAN single point with Bader charges (10 atoms, 576 k-points): 43 s on 4 vCPUs (Intel Xeon)."]}}